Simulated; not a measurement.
{"series": "Ions by the loss of O from CrOFₙ, in the gas", "what_changes": "the number of F ligands, n", "about": "These values are gathered from the members' own records, and the series may have further members that aren't given here. A pair of members is compared in the methods that have both. The methods disagree on it if two put it in opposite orders, each by more than any stated margin, and it's otherwise too close to tell if one is within that margin. Signs are counted likewise. A percentage is null where the mean size is within the margin. Agreement between methods doesn't show that they're right.", "quantities": [{"quantity": "the threshold at 0 K of dissociative attachment, with the electron on what is lost, in eV", "methods_and_checks": ["A threshold is the least energy that an electron has to bring for the parts at rest, with no barrier or resonance calculated, and a negative one means that the step gives out energy. Single points in PySCF, in a triple-zeta basis with diffuse functions (quadruple zeta for CCSD(T)), on ωB97X-D3(BJ) structures, with a shared spin–orbit shift and, unless the value is vertical, zero-point energy. A member may never have been made. Each ion has the lowest form that any start reached. Other isomers weren't searched for, and may lie lower. Thresholds of attachment aren't checked against measurements."], "members": [{"member": "e⁻ + CrO → Cr + O⁻", "note": "ωB97M-V is 0.45 eV from CCSD(T) for this value, so the main value is unsure. CCSD(T) is unsure, since its triples move it by 0.61 eV for this value. Its own record has more doubts.", "ωB97M-V": 2.74, "PBE0-D3(BJ)": 2.76, "r²SCAN-D4": 3.18, "B2GP-PLYP-D3(BJ)": 2.58, "CCSD(T)": 3.19}, {"member": "e⁻ + CrOF → CrF + O⁻", "note": "ωB97M-V is 0.62 eV from CCSD(T) for this value, so the main value is unsure. CCSD(T) is unsure, since its triples move it by 0.80 eV for this value. Its own record has more doubts.", "ωB97M-V": 3.37, "PBE0-D3(BJ)": 3.43, "r²SCAN-D4": 3.89, "B2GP-PLYP-D3(BJ)": 3.48, "CCSD(T)": 3.98}, {"member": "e⁻ + CrOF2 → CrF2 + O⁻", "note": "ωB97M-V is 0.66 eV from CCSD(T) for this value, so the main value is unsure. CCSD(T) is unsure, since its triples move it by 1.12 eV for this value. Its own record has more doubts.", "ωB97M-V": 3.11, "PBE0-D3(BJ)": 3.25, "r²SCAN-D4": 3.91, "B2GP-PLYP-D3(BJ)": 3.26, "CCSD(T)": 3.76}, {"member": "e⁻ + CrOF3 → CrF3 + O⁻", "note": "ωB97M-V is 0.79 eV from CCSD(T) for this value, so the main value is unsure. CCSD(T) is unsure, since its triples move it by 1.44 eV for this value. Its own record has more doubts.", "ωB97M-V": 1.94, "PBE0-D3(BJ)": 2.11, "r²SCAN-D4": 3.15, "B2GP-PLYP-D3(BJ)": 1.64, "CCSD(T)": 2.73}, {"member": "e⁻ + CrOF4 → CrF4 + O⁻", "note": "ωB97M-V is 1.19 eV from CCSD(T) for this value, so the main value is unsure. CCSD(T) is unsure, since its triples move it by 2.05 eV for this value. Its own record has more doubts.", "ωB97M-V": -0.4, "PBE0-D3(BJ)": -0.05, "r²SCAN-D4": 1.19, "B2GP-PLYP-D3(BJ)": 1.9, "CCSD(T)": 0.79}], "agreement": {"margin": 0.05, "all methods": {"on_each_member's_sign": {"agree": 4, "disagree": 1}, "on_each_pair's_order": {"agree": 7, "disagree": 1, "too_close_to_tell": 2}}, "PBE0-D3(BJ) against ωB97M-V": {"on_each_member's_sign": {"agree": 4, "disagree": 0, "too_close_to_tell": 1}, "on_each_pair's_order": {"agree": 10, "disagree": 0}, "mean_difference": 0.148, "mean_absolute_difference_as_percent_of_the_mean_size": 6.4, "mean_absolute_difference_in_changes_between_members_as_percent_of_their_mean_size": 8.8}, "r²SCAN-D4 against ωB97M-V": {"on_each_member's_sign": {"agree": 4, "disagree": 1}, "on_each_pair's_order": {"agree": 8, "disagree": 0, "too_close_to_tell": 2}, "mean_difference": 0.912, "mean_absolute_difference_as_percent_of_the_mean_size": 39.4, "mean_absolute_difference_in_changes_between_members_as_percent_of_their_mean_size": 34.3}, "B2GP-PLYP-D3(BJ) against ωB97M-V": {"on_each_member's_sign": {"agree": 4, "disagree": 1}, "on_each_pair's_order": {"agree": 9, "disagree": 1}, "mean_difference": 0.42, "mean_absolute_difference_as_percent_of_the_mean_size": 26.1, "mean_absolute_difference_in_changes_between_members_as_percent_of_their_mean_size": 63.3}, "CCSD(T) against ωB97M-V": {"on_each_member's_sign": {"agree": 4, "disagree": 1}, "on_each_pair's_order": {"agree": 10, "disagree": 0}, "mean_difference": 0.738, "mean_absolute_difference_as_percent_of_the_mean_size": 31.9, "mean_absolute_difference_in_changes_between_members_as_percent_of_their_mean_size": 19.1}}}, {"quantity": "the threshold at 0 K of dissociative ionisation, in eV", "methods_and_checks": ["A threshold is the least energy that an electron has to bring for the parts at rest, with no barrier or resonance calculated, and a negative one means that the step gives out energy. Single points in PySCF, in a triple-zeta basis with diffuse functions (quadruple zeta for CCSD(T)), on ωB97X-D3(BJ) structures, with a shared spin–orbit shift and, unless the value is vertical, zero-point energy. A member may never have been made. Each ion has the lowest form that any start reached. Other isomers weren't searched for, and may lie lower. The check that follows covers only the members that are marked as within it. On 16 measured thresholds of dissociative ionisation (of halomethanes, three hydrides and three carbonyls), ωB97M-V is off by a mean of 0.25 eV (2.1%), which passes the limit of 3% that was set beforehand, as do its trends."], "members": [{"member": "e⁻ + CrO → Cr⁺ + O + 2 e⁻", "note": "ωB97M-V is 0.38 eV from CCSD(T) for this value, so the main value is unsure. CCSD(T) is unsure, since its triples move it by 0.87 eV for this value. Its own record has more doubts.", "ωB97M-V": 10.98, "PBE0-D3(BJ)": 11.2, "r²SCAN-D4": 12.04, "B2GP-PLYP-D3(BJ)": 10.72, "CCSD(T)": 11.36}, {"member": "e⁻ + CrOF → CrF⁺ + O + 2 e⁻", "note": "ωB97M-V is 0.55 eV from CCSD(T) for this value, so the main value is unsure. CCSD(T) is unsure, since its triples move it by 1.00 eV for this value. Its own record has more doubts.", "ωB97M-V": 12.82, "PBE0-D3(BJ)": 12.96, "r²SCAN-D4": 13.73, "B2GP-PLYP-D3(BJ)": 12.78, "CCSD(T)": 13.37}, {"member": "e⁻ + CrOF2 → CrF2⁺ + O + 2 e⁻", "note": "ωB97M-V is 0.66 eV from CCSD(T) for this value, so the main value is unsure. CCSD(T) is unsure, since its triples move it by 1.00 eV for this value. Its own record has more doubts.", "ωB97M-V": 14.32, "PBE0-D3(BJ)": 14.37, "r²SCAN-D4": 15.03, "B2GP-PLYP-D3(BJ)": 14.44, "CCSD(T)": 14.98}, {"member": "e⁻ + CrOF3 → CrF3⁺ + O + 2 e⁻", "note": "ωB97M-V is 0.76 eV from CCSD(T) for this value, so the main value is unsure. CCSD(T) is unsure, since its triples move it by 1.01 eV for this value. Its own record has more doubts.", "ωB97M-V": 14.85, "PBE0-D3(BJ)": 14.89, "r²SCAN-D4": 15.48, "B2GP-PLYP-D3(BJ)": 14.35, "CCSD(T)": 15.6}, {"member": "e⁻ + CrOF4 → CrF4⁺ + O + 2 e⁻", "note": "ωB97M-V is 0.75 eV from CCSD(T) for this value, so the main value is unsure. CCSD(T) is unsure, since its triples move it by 1.01 eV for this value. Its own record has more doubts.", "ωB97M-V": 13.29, "PBE0-D3(BJ)": 13.34, "r²SCAN-D4": 14.06, "B2GP-PLYP-D3(BJ)": 14.83, "CCSD(T)": 14.03}], "agreement": {"margin": 0.05, "all methods": {"on_each_member's_sign": {"agree": 5, "disagree": 0}, "on_each_pair's_order": {"agree": 7, "disagree": 3}}, "PBE0-D3(BJ) against ωB97M-V": {"on_each_member's_sign": {"agree": 5, "disagree": 0}, "on_each_pair's_order": {"agree": 10, "disagree": 0}, "mean_difference": 0.1, "mean_absolute_difference_as_percent_of_the_mean_size": 0.8, "mean_absolute_difference_in_changes_between_members_as_percent_of_their_mean_size": 4.9}, "r²SCAN-D4 against ωB97M-V": {"on_each_member's_sign": {"agree": 5, "disagree": 0}, "on_each_pair's_order": {"agree": 10, "disagree": 0}, "mean_difference": 0.816, "mean_absolute_difference_as_percent_of_the_mean_size": 6.2, "mean_absolute_difference_in_changes_between_members_as_percent_of_their_mean_size": 11.5}, "B2GP-PLYP-D3(BJ) against ωB97M-V": {"on_each_member's_sign": {"agree": 5, "disagree": 0}, "on_each_pair's_order": {"agree": 7, "disagree": 3}, "mean_difference": 0.172, "mean_absolute_difference_as_percent_of_the_mean_size": 3.7, "mean_absolute_difference_in_changes_between_members_as_percent_of_their_mean_size": 48.3}, "CCSD(T) against ωB97M-V": {"on_each_member's_sign": {"agree": 5, "disagree": 0}, "on_each_pair's_order": {"agree": 10, "disagree": 0}, "mean_difference": 0.616, "mean_absolute_difference_as_percent_of_the_mean_size": 4.6, "mean_absolute_difference_in_changes_between_members_as_percent_of_their_mean_size": 10.1}}}, {"quantity": "the threshold at 0 K of dissociative attachment, with the electron on what remains, in eV", "methods_and_checks": ["A threshold is the least energy that an electron has to bring for the parts at rest, with no barrier or resonance calculated, and a negative one means that the step gives out energy. Single points in PySCF, in a triple-zeta basis with diffuse functions (quadruple zeta for CCSD(T)), on ωB97X-D3(BJ) structures, with a shared spin–orbit shift and, unless the value is vertical, zero-point energy. A member may never have been made. Each ion has the lowest form that any start reached. Other isomers weren't searched for, and may lie lower. Thresholds of attachment aren't checked against measurements."], "members": [{"member": "e⁻ + CrO → Cr⁻ + O", "note": "CCSD(T) is unsure, since its triples move it by 0.61 eV for this value. In the reference determinant of B2GP-PLYP-D3(BJ), CrO is a mixture of spins (⟨S²⟩ is 6.56, against 6.00 for a pure quintet), which makes B2GP-PLYP-D3(BJ) less sure.", "ωB97M-V": 3.65, "PBE0-D3(BJ)": 3.81, "r²SCAN-D4": 4.35, "B2GP-PLYP-D3(BJ)": 3.49, "CCSD(T)": 3.95}, {"member": "e⁻ + CrOF → CrF⁻ + O", "note": "ωB97M-V is 0.49 eV from CCSD(T) for this value, so the main value is unsure. CCSD(T) is unsure, since its triples move it by 0.86 eV for this value. Its own record has more doubts.", "ωB97M-V": 3.92, "PBE0-D3(BJ)": 4.07, "r²SCAN-D4": 4.71, "B2GP-PLYP-D3(BJ)": 3.99, "CCSD(T)": 4.41}, {"member": "e⁻ + CrOF2 → CrF2⁻ + O", "note": "ωB97M-V is 0.54 eV from CCSD(T) for this value, so the main value is unsure. CCSD(T) is unsure, since its triples move it by 1.32 eV for this value. Its own record has more doubts.", "ωB97M-V": 3.04, "PBE0-D3(BJ)": 2.97, "r²SCAN-D4": 3.8, "B2GP-PLYP-D3(BJ)": 3.01, "CCSD(T)": 3.58}, {"member": "e⁻ + CrOF3 → CrF3⁻ + O", "note": "ωB97M-V is 0.74 eV from CCSD(T) for this value, so the main value is unsure. CCSD(T) is unsure, since its triples move it by 1.98 eV for this value. Its own record has more doubts.", "ωB97M-V": 0.97, "PBE0-D3(BJ)": 1.22, "r²SCAN-D4": 2.6, "B2GP-PLYP-D3(BJ)": 0.52, "CCSD(T)": 1.71}, {"member": "e⁻ + CrOF4 → CrF4⁻ + O", "note": "ωB97M-V is 1.15 eV from CCSD(T) for this value, so the main value is unsure. CCSD(T) is unsure, since its triples move it by 2.90 eV for this value.", "ωB97M-V": -2.4, "PBE0-D3(BJ)": -1.92, "r²SCAN-D4": -0.08, "B2GP-PLYP-D3(BJ)": -0.08, "CCSD(T)": -1.25}], "agreement": {"margin": 0.05, "all methods": {"on_each_member's_sign": {"agree": 5, "disagree": 0}, "on_each_pair's_order": {"agree": 10, "disagree": 0}}, "PBE0-D3(BJ) against ωB97M-V": {"on_each_member's_sign": {"agree": 5, "disagree": 0}, "on_each_pair's_order": {"agree": 10, "disagree": 0}, "mean_difference": 0.194, "mean_absolute_difference_as_percent_of_the_mean_size": 7.9, "mean_absolute_difference_in_changes_between_members_as_percent_of_their_mean_size": 7.8}, "r²SCAN-D4 against ωB97M-V": {"on_each_member's_sign": {"agree": 5, "disagree": 0}, "on_each_pair's_order": {"agree": 10, "disagree": 0}, "mean_difference": 1.24, "mean_absolute_difference_as_percent_of_the_mean_size": 44.3, "mean_absolute_difference_in_changes_between_members_as_percent_of_their_mean_size": 26.8}, "B2GP-PLYP-D3(BJ) against ωB97M-V": {"on_each_member's_sign": {"agree": 5, "disagree": 0}, "on_each_pair's_order": {"agree": 10, "disagree": 0}, "mean_difference": 0.35, "mean_absolute_difference_as_percent_of_the_mean_size": 21.7, "mean_absolute_difference_in_changes_between_members_as_percent_of_their_mean_size": 37.7}, "CCSD(T) against ωB97M-V": {"on_each_member's_sign": {"agree": 5, "disagree": 0}, "on_each_pair's_order": {"agree": 10, "disagree": 0}, "mean_difference": 0.644, "mean_absolute_difference_as_percent_of_the_mean_size": 23.0, "mean_absolute_difference_in_changes_between_members_as_percent_of_their_mean_size": 12.7}}}]}